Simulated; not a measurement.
{"formula": "KGeSe3", "space_group": "P-1", "property": "Bader charges", "method": {"name": "r²SCAN+rVV10, with Bader's analysis of the density", "program": "our DFT code", "known_error": "In our tests on over 100 crystals, our DFT code's and VASP's mean charges of an element differed by 0.01 e in the median, and by about 0.3 e at most, in perchlorates, where our DFT code's match a calculation with all the electrons."}, "notes": ["Sites are numbered by element in the order of the structure's list, and are given only where an element's atoms differ by 0.05 e or more.", "A Bader charge is not an oxidation state: in a salt it's usually smaller, and in an alloy it also counts how the atoms share the space.", "Our own script averages the atoms' charges, and gives any maximum of the density on a bond between two like atoms of a non-metal or metalloid to those atoms.", "The remaining notes are on the crystal's structure and ground state.", "The gap in r²SCAN+rVV10 is typically 20 to 30% too narrow, by our tests."], "structure": {"cell": {"a": 6.819, "b": 7.328, "c": 7.141, "alpha": 105.04, "beta": 102.71, "gamma": 115.08}, "sites": [["K", "2i", 0.223, 0.3347, 0.1945], ["Ge", "2i", 0.1501, 0.8862, 0.438], ["Se", "2i", 0.2017, 0.6592, 0.6069], ["Se", "2i", 0.2606, 0.2306, 0.7011], ["Se", "2i", 0.2963, 0.8954, 0.1799]], "relaxed_in": "r²SCAN+rVV10", "starting_structure": "a calculated one from the Alexandria database"}, "values": {"mean_charges_e": {"K": 0.83, "Ge": 1.02, "Se": -0.62}, "charges_of_unlike_sites_e": {"Se1": -0.4, "Se2": -0.7, "Se3": -0.75}, "mean_basin_volumes_Å3": {"K": 22.5, "Ge": 15.3, "Se": 35.6}}, "ground_state": {"method": "r²SCAN+rVV10", "program": "our DFT code", "energy_above_hull_meV_per_atom": 18, "magnetic_order": "none"}, "run_times": {"this_property": ["Our DFT code, r²SCAN+rVV10 single point with Bader charges (10 atoms, 150 k-points): 9 s on 16 vCPUs (AMD EPYC)."]}}